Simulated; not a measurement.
{"formula": "Na3PS4", "space_group": "P-42_1c", "property": "lattice thermal conductivity", "of": {"temperature_K": 300}, "method": {"name": "the phonons' Boltzmann equation with three-phonon, four-phonon and isotope scattering, and wave-like tunnelling between branches, on forces from r²SCAN", "program": "The DFT code, phono3py 4.13 and FourPhonon 1.3, with our own scripts for the force constants", "known_error": "In our tests near 300 K, some in PBEsol, crystals that were too anharmonic for this method or had imaginary modes came out at 0.3 to 4 times the measured value."}, "notes": ["An element's sites are numbered in the order in which the structure lists them.", "Wavevectors q are in the reciprocal axes of the conventional cell.", "The remaining notes are on the crystal's structure and ground state.", "The gap in r²SCAN is typically 20 to 30% too narrow, by our tests."], "caution": "Some of these results are doubtful; see the notes after them.", "structure": {"cell": {"a": 6.925, "c": 7.114}, "sites": [["Na", "2a", 0, 0, 0], ["Na", "4d", 0, 0.5, 0.0844], ["P", "2b", 0, 0, 0.5], ["S", "8e", 0.151, 0.1914, 0.3349]], "relaxed_in": "r²SCAN", "starting_structure": "a measured one from the Crystallography Open Database"}, "values": {"conductivity_W_per_m_K": null}, "ground_state": {"method": "r²SCAN", "program": "dft", "energy_above_hull_meV_per_atom": 0, "magnetic_order": "none"}, "notes_on_the_results": {"notes": ["The conductivity isn't settled, since at 300 K the calculated widths of its phonons are on average 10.4% of their frequencies, and we trust this perturbation theory only up to 8%. The fitted force constants give no imaginary phonon.", "The solution itself came to 0.59 W/(m K), as a mean over directions. That and the figures below may be far off, and count as no values. In our tests, crystals that were too anharmonic mostly came out at 0.4 to 0.9 times their measured conductivities, but CuI at 4 times. The force constants were fitted to the forces in 86 randomly displaced supercells, with Born charges found by perturbation theory with r²SCAN.", "By direction, the solution came to 0.62 W/(m K) in the plane of a and b, and 0.52 along c.", "The heat capacity is 1.73 MJ/(m³ K). In displacements as large as classical thermal motion's, the cubic forces are 19% of the harmonic ones. The strongest bonds set that figure, which says little of a loosely held atom. Over all the modes, most of which carry little heat, the phonons' widths are on average 10.4% of their frequencies. Four-phonon collisions make 30% of the scattering of those that carry the heat.", "Half of the heat is carried by phonons below 59 cm⁻¹, and nine tenths below 218, in a spectrum that reaches 562 and whose widest gap runs from 294 to 410. Half is carried by free paths of over 1.1 nm, in modes that hold 4.8% of the heat capacity. Half is carried by phonons that are faster than 1.7 km/s, and half by those that live longer than 0.70 ps. These medians follow whichever modes still carry the heat, so more scattering can raise them.", "By frequency, in steps of 100 cm⁻¹ from zero, the shares of the heat are 69, 19, 4, 0, 0 and 7%. By branch, counted from the lowest at each wavevector, the first 6 carry 10, 22, 12, 7, 10 and 2%, and the other 42 together 38%.", "These are the 8 modes with the largest shares of the heat on this mesh of 567 wavevectors, each with its number of equivalent wavevectors, its frequency, speed and lifetime, and their joint share: branch 2 at q = (1/9, 0, 0), ×4, 13 cm⁻¹, 2.3 km/s, 25 ps, 6.3%; branch 2 at q = (1/9, 0, 1/7), ×8, 21 cm⁻¹, 2.7 km/s, 2.5 ps, 1.9%; branch 2 at q = (2/9, 1/9, 1/7), ×16, 32 cm⁻¹, 2.5 km/s, 1.6 ps, 1.5%; branch 2 at q = (1/9, 1/9, 1/7), ×8, 25 cm⁻¹, 2.9 km/s, 1.9 ps, 1.5%; branch 5 at q = (1/9, 1/9, 1/7), ×8, 48 cm⁻¹, 3.6 km/s, 1.3 ps, 1.5%; branch 2 at q = (1/9, 1/9, 0), ×4, 23 cm⁻¹, 2.9 km/s, 3.6 ps, 1.4%; branch 3 at q = (1/9, 0, 0), ×4, 25 cm⁻¹, 4.2 km/s, 1.6 ps, 1.4%; branch 3 at q = (0, 0, 1/7), ×2, 30 cm⁻¹, 4.3 km/s, 2.0 ps, 1.2%. The modes nearest Γ also stand for the longer waves that the mesh misses, so their shares, and those of the lowest frequencies, depend on the mesh. The four-phonon rates are sampled at random, so the lifetime and share of a mode that is scattered mostly that way can be far off.", "It would be 29% higher without four-phonon scattering, the same with one isotope of each element, and 1% lower by relaxation times, which treat every collision as resisting the flow. Tunnelling between modes gives 52% of it, or 0.30 W/(m K), which is left out of the shares of the heat above. Our own correction for the longest sound waves, which phono3py's mesh samples poorly, gives 4% of the conductivity. In grains of 100 nm, whose walls scatter every phonon, it is 0.57 W/(m K), or 97% as much. That includes 0.30 W/(m K) of tunnelling, which was calculated again with the walls' scattering added to the modes' widths. Of the heat in those grains, tunnelling aside, half is carried below 61 cm⁻¹ and nine tenths below 229, and the lowest three branches carry 41%. With tunnelling, the conductivity within such a grain is 0.60 W/(m K) along a, 0.60 along b and 0.52 along c. Tunnelling isn't calculated again for the mean values without four-phonon scattering and with one isotope of each element, but is held at 0.30 W/(m K).", "By the fitted force constants, the lowest optical mode at Γ is 27 cm⁻¹, moving the atoms mostly perpendicular to c, with 66% of its kinetic energy on Na (51% on Na1 and 15% on Na2) and 33% on S; and the lowest mode of the waves that double the cell, at Z, is 33 cm⁻¹, moving the atoms mostly perpendicular to c, with 64% of its kinetic energy on Na (38% on Na1 and 26% on Na2) and 33% on S. Under 40 cm⁻¹ the fit can be off by tens of cm⁻¹, and can hide a weak instability. A mode can be low because its atoms are heavy, so these shares needn't show which atom is held most loosely.", "At 300 K its phonons are strongly damped. Heat then also shifts their frequencies, which is left out, and can change the value by a third or more.", "A separate calculation of its harmonic spectrum, by frozen waves, found no imaginary mode at its own wavevectors.", "The remaining notes are on the crystal's structure and ground state.", "An estimate puts this formula's other structure higher. It rests on a stored DFT result in the DFT code's r²SCAN+rVV10, shifted by a fit to the scale of the DFT code's r²SCAN. Only the shift depends on a structure that a learned potential relaxed."]}, "run_times": {"this_property": ["Drawing of randomly displaced supercells: 2 s on 4 vCPUs (Intel Xeon).", "r²SCAN single point, 90 runs: from 6 s (64 atoms, 4 k-points) to 24 s (80 atoms, 9 k-points) on 16 vCPUs, summing to 18 min.", "r²SCAN DFPT permittivity and Born charges with their ground state (16 atoms, 48 k-points, further k-points of its own for the field's response): 15 s on 16 vCPUs (Intel Xeon).", "phono3py and FourPhonon, phonon Boltzmann transport with three-phonon scattering and randomly sampled four-phonon processes, after a fit of force constants to given forces (16 atoms, 567 three-phonon q-points): 4.4 min on 16 vCPUs (AMD EPYC).", "Together these used 6.0 vCPU-hours."]}}